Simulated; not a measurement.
{"formula": "CrVI6", "space_group": "C2/c", "property": "magnetic ordering temperature, exchange couplings and magnons", "method": {"name": "r²SCAN+U+rVV10 (U = 1 eV on Cr and 1 eV on V) fit to collinear orders' energies, with a classical Monte Carlo", "program": "The DFT code and UppASD 6.0.2", "known_error": "On oxides and fluorides with a U it was mostly too low, and came within a quarter of the measured ordering temperature for 7 of 9 in our first test but only 1 of 11 in a second, where it gave 0.1 to 2 times the measured one, and it was far too high for a ferromagnetic iodide."}, "notes": ["These values belong to the calculated collinear order, which may well not be the real one, and another order would have others.", "The couplings are from the energies of collinear orders, with the relaxed crystal held. 21 runs were made, in cells of up to 32 atoms. The k-meshes have 20 to 45 points.", "The Curie–Weiss temperature is much rougher than an ordering temperature, and can have the wrong sign where couplings compete.", "A coupling's neighbours are the number of such pairs that an atom of its first site has, on average.", "With a U the couplings and magnons may still be too strong. Classical spins order too low, which can hide that in the temperature.", "The values leave out spin–orbit coupling.", "The remaining notes are on the crystal's structure and ground state.", "In our tests on five chlorides and bromides, the gap in r²SCAN with a U was up to 1.5 eV too narrow.", "With spin–orbit coupling a gap in r²SCAN+U+rVV10 is usually too narrow, so it needn't be nearer the real one than the gap without.", "r²SCAN+U+rVV10 can choose the wrong magnetic order, or give one to a crystal that really has none."], "caution": "The crystal's structure or ground state is in some doubt; see the notes after the results.", "values": {"curie_temperature_K": 73, "mean_field_temperature_K": 126, "curie_weiss_temperature_K": 120, "model_keeps_the_order": true, "magnon_bandwidth_meV": 47, "spin_wave_stiffness_meV_Å2": 78, "exchange_stiffness_pJ_per_m": 0.56, "mean_spins_with_what_they_induce_μB": {"Cr": 3.0, "V": 2.0}, "chief_couplings": [{"pair": "Cr–V", "distance_Å": 3.98, "neighbours": 2, "J_meV": 11.4}, {"pair": "Cr–V", "distance_Å": 4.06, "neighbours": 1, "J_meV": 2.5}, {"pair": "Cr–V", "distance_Å": 7.77, "neighbours": 2, "J_meV": 0.24}, {"pair": "Cr–V", "distance_Å": 7.8, "neighbours": 2, "J_meV": 0.25}, {"pair": "Cr–V", "distance_Å": 7.84, "neighbours": 2, "J_meV": 0.31}, {"pair": "Cr–V", "distance_Å": 7.92, "neighbours": 1, "J_meV": 0.9}, {"pair": "Cr–Cr", "distance_Å": 6.69, "neighbours": 2, "J_meV": 0.15}, {"pair": "Cr–Cr", "distance_Å": 6.93, "neighbours": 4, "J_meV": 1.0}, {"pair": "Cr–Cr", "distance_Å": 6.97, "neighbours": 2, "J_meV": 0.8}, {"pair": "V–V", "distance_Å": 6.93, "neighbours": 4, "J_meV": 1.0}, {"pair": "V–V", "distance_Å": 7.86, "neighbours": 2, "J_meV": -0.16}]}, "structure": {"cell": {"a": 6.965, "b": 11.982, "c": 13.388, "beta": 90.71}, "sites": [["Cr", "4e", 0, 0.0021, 0.25], ["V", "4e", 0, 0.6634, 0.25], ["I", "8f", 0.1505, 0.1645, 0.8676], ["I", "8f", 0.1747, 0.1585, 0.3692], ["I", "8f", 0.1795, 0.4893, 0.8683]], "relaxed_in": "r²SCAN+U+rVV10 (U = 1 eV on Cr and 1 eV on V)", "starting_structure": "a guess, made by putting other elements into another crystal's structure, and relaxing or resizing it with learned potentials"}, "ground_state": {"method": "r²SCAN+U+rVV10", "program": "dft", "energy_above_hull_meV_per_atom": 3, "magnetic_order": "ferromagnetic", "kind_of_order_is_decided_in_this_method": false}, "notes_on_the_results": {"notes": ["They are fitted to E = −Σ J e·e over pairs of unit vectors, so a positive J favours parallel spins. There are 14 couplings, out to 7.9 Å, which take in those of longer bonds. Of the couplings, 3 are too small to tell from none, and taken as none. The fit misses the energies by 0.09 meV per spin, where those energies span 28 meV per spin.", "All of one atom's couplings add up to: Cr +33.6, V +31.7 meV.", "In the model this order is stable against every small turn, so no spiral, canting or other order lies lower.", "The magnons are from linear spin-wave theory without anisotropy. Their stiffness is the geometric mean of three principal values that run from 29 to 150 meV Å².", "With the same couplings, quantum spins that all had one S would have mean-field and Curie–Weiss temperatures (S + 1)/S times as large as these classical ones. But the model's moments differ in size, and if the real spins do too, no such factor holds.", "The remaining notes are on the crystal's structure and ground state.", "The magnetic order is undecided, since the lowest states are too close to rank with confidence."]}, "run_times": {"this_property": ["r²SCAN+U+rVV10 single point, 21 runs (spin-polarised): from 33 s (16 atoms, 45 k-points) to 3.4 min (32 atoms, 20 k-points) on 16 vCPUs (Intel Xeon), summing to 27 min.", "UppASD, classical Heisenberg Monte Carlo temperature scan with the model's ground state and spin waves (4 spins and 34 couplings per cell, supercells of some thousands of spins): 21 s on 16 vCPUs (AMD EPYC).", "Together these used 7.2 vCPU-hours."]}}